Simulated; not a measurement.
{"material": "amorphous Si₀.₇Al₀.₃O₁.₈₅ on 4H-SiC", "family": "amorphous insulators on GaN and silicon carbide", "design": {"channel": "4H-SiC", "host": "Si", "guest": "Al", "share": 0.3, "nitrogen": 0}, "what": "one cell of amorphous Si₀.₇Al₀.₃O₁.₈₅", "formula": "Al12O74Si28", "method": "Quenched from the melt with the learned potential PET-MAD, which also gave the vibrations, and relaxed with its cell in r²SCAN (our DFT code). The gap with vibrations is from one snapshot, so its difference from the gap at rest is noisy. A gap is at Γ. It passes over one filled level for every 20 anions, and up to as many empty ones that are spread over fewer than ten atoms. The optical permittivity is from r²SCAN in VASP.", "check_against_measurements": {"summary": "Barriers for holes were compared with 18 photoemission values from three groups, mostly of simple oxides on GaN. A change of insulator within one group's values was 0.63 eV off, against 1.03 eV for predicting no change, but among the metal oxides alone it was hardly better than predicting no change. Barriers for electrons failed the same check (1.6 eV off, no better than no change), and oxynitrides, the interface's own dipole and the other properties are unchecked.", "properties": {"barrier for holes": {"bar": "missed, with an error in a change of 0.63 eV, where 0.5 was allowed and predicting no change gives 1.03", "least_change_taken_as_resolved": "0.65 eV"}}, "failed": {"barrier for electrons": "an error in a change of 1.63 eV, against a bar of 0.50 and 1.60 for predicting no change"}}, "known_limit": "Against 12 measured cases on GaN and SiC, ten of this method's conduction edges were within about 0.8 eV, as often high as low. MgO's was about 3 eV too low, and that of an oxide of Al and Ti 1.5 eV too high. So a change in the barrier for electrons between insulators was no better than predicting none.", "caveats": ["By our own rule, a cell is partly crystallised if its cations' strongest Bragg peak is over half a perfect crystal's. Glassy ones have 0.15 to 0.4 of it, and some lie between.", "The hybrid's gaps of these glasses can miss those of real films by about 2 eV either way. Silica's is 9.9 eV against a measured 8.9 (Afanas'ev and Stesmans, 2000), and MgO's barriers on GaN are 2.3 eV for holes and 0.1 for electrons, against a measured 1.2 and 2.8 (Supardan and colleagues, 2019)."], "quench_ps": 14.1, "partly_crystallised": false, "density_g_cm3": 2.231, "optical_permittivity_zz": 2.177, "gap_ev": {"r2scan": 5.286, "hse06": 6.396, "dielectric_dependent_pbe0": 9.326, "dielectric_dependent_pbe0_with_vibrations": 8.887}, "cations": {"Al": {"anions_around": 4.0, "median_bond_angstrom": 1.747}, "Si": {"anions_around": 4.0, "median_bond_angstrom": 1.618}}, "largest_force_left_ev_angstrom": 0.037, "structure_from_learned_potential": {"lattice_angstrom": [[11.958, 0.0, 0.0], [0.0, 11.958, 0.0], [0.0, 0.0, 11.958]], "sites_fractional": [["O", 0.9419, 0.7228, 0.2503], ["Al", 0.997, 0.0102, 0.9525], ["O", 0.4081, 0.1508, 0.9347], ["O", 0.7396, 0.1033, 0.128], ["Si", 0.7072, 0.3162, 0.9662], ["O", 0.8457, 0.8482, 0.4087], ["Si", 0.5741, 0.9371, 0.8102], ["O", 0.4927, 0.7778, 0.1434], ["Si", 0.3298, 0.4714, 0.0458], ["O", 0.7057, 0.3622, 0.8366], ["O", 0.823, 0.7202, 0.904], ["Si", 0.6864, 0.5035, 0.3524], ["O", 0.1999, 0.1261, 0.6375], ["Si", 0.3574, 0.9902, 0.4082], ["O", 0.8536, 0.0746, 0.6688], ["O", 0.4596, 0.0047, 0.4909], ["Si", 0.7361, 0.6966, 0.0019], ["Si", 0.2069, 0.0308, 0.0883], ["O", 0.2798, 0.9968, 0.8321], ["Si", 0.166, 0.6656, 0.633], ["O", 0.5192, 0.283, 0.4591], ["O", 0.9581, 0.1039, 0.057], ["O", 0.2451, 0.9469, 0.4679], ["O", 0.5915, 0.5162, 0.2496], ["O", 0.1507, 0.8002, 0.6047], ["Si", 0.5741, 0.9809, 0.561], ["O", 0.8968, 0.852, 0.7296], ["O", 0.8187, 0.5777, 0.6083], ["Si", 0.824, 0.8463, 0.8426], ["O", 0.5968, 0.0678, 0.8384], ["O", 0.6297, 0.6223, 0.7293], ["Si", 0.5513, 0.605, 0.8359], ["O", 0.3318, 0.346, 0.9983], ["O", 0.6248, 0.6208, 0.9608], ["O", 0.3978, 0.3509, 0.277], ["O", 0.1944, 0.2636, 0.255], ["O", 0.606, 0.4147, 0.6506], ["Al", 0.1863, 0.0957, 0.7805], ["Si", 0.1288, 0.8886, 0.5077], ["O", 0.5992, 0.2351, 0.9784], ["O", 0.214, 0.2215, 0.8491], ["Si", 0.2942, 0.2239, 0.9542], ["Si", 0.9325, 0.3188, 0.5148], ["O", 0.2255, 0.4339, 0.3916], ["Al", 0.4645, 0.2286, 0.342], ["Al", 0.7649, 0.1562, 0.6007], ["Si", 0.5282, 0.174, 0.8823], ["O", 0.0614, 0.8419, 0.4018], ["O", 0.92, 0.473, 0.2219], ["O", 0.6394, 0.0968, 0.5713], ["O", 0.69, 0.4102, 0.0576], ["Al", 0.6821, 0.5467, 0.6177], ["O", 0.6218, 0.5099, 0.4747], ["O", 0.6969, 0.8137, 0.0576], ["Si", 0.2037, 0.1416, 0.3099], ["Al", 0.5186, 0.4049, 0.5283], ["O", 0.3298, 0.9585, 0.0605], ["O", 0.7602, 0.6153, 0.1093], ["O", 0.878, 0.9327, 0.9287], ["Al", 0.4439, 0.4997, 0.249], ["Al", 0.303, 0.6663, 0.8671], ["O", 0.9462, 0.3109, 0.3808], ["Si", 0.9454, 0.5746, 0.5665], ["Si", 0.3368, 0.9102, 0.9138], ["O", 0.5376, 0.928, 0.6799], ["O", 0.3822, 0.5757, 0.3538], ["O", 0.5155, 0.2608, 0.7767], ["O", 0.3905, 0.4674, 0.5441], ["O", 0.2807, 0.5608, 0.9653], ["O", 0.5164, 0.4724, 0.8464], ["O", 0.0472, 0.0388, 0.8081], ["O", 0.1877, 0.0396, 0.2236], ["Si", 0.1015, 0.1272, 0.5497], ["Al", 0.6167, 0.5255, 0.0929], ["O", 0.276, 0.7949, 0.9273], ["O", 0.9601, 0.6568, 0.4592], ["O", 0.0415, 0.6151, 0.6521], ["O", 0.1191, 0.9634, 0.0187], ["O", 0.2626, 0.4664, 0.1693], ["Si", 0.9505, 0.7644, 0.3776], ["O", 0.6697, 0.8078, 0.281], ["Al", 0.8609, 0.6052, 0.2259], ["Al", 0.4221, 0.9045, 0.1639], ["O", 0.2336, 0.1582, 0.0564], ["Si", 0.3068, 0.5271, 0.4574], ["O", 0.5706, 0.966, 0.1609], ["Si", 0.8738, 0.3604, 0.2776], ["O", 0.7467, 0.3847, 0.3289], ["O", 0.6453, 0.8878, 0.4905], ["O", 0.7693, 0.6045, 0.3405], ["O", 0.4455, 0.6796, 0.8407], ["Si", 0.8519, 0.1741, 0.0904], ["O", 0.2373, 0.6469, 0.7412], ["O", 0.3371, 0.1274, 0.3602], ["Si", 0.2591, 0.3793, 0.2738], ["O", 0.8201, 0.2474, 0.9806], ["O", 0.4574, 0.5067, 0.0982], ["O", 0.1255, 0.1298, 0.4164], ["O", 0.8074, 0.2855, 0.5554], ["Si", 0.7215, 0.8881, 0.3789], ["O", 0.0144, 0.2256, 0.5718], ["O", 0.7126, 0.0142, 0.3251], ["Al", 0.9558, 0.9827, 0.7012], ["O", 0.8738, 0.2575, 0.1926], ["O", 0.6884, 0.868, 0.8268], ["Si", 0.6146, 0.8312, 0.1611], ["O", 0.2257, 0.6143, 0.5199], ["O", 0.9721, 0.4431, 0.5455], ["O", 0.0497, 0.9924, 0.5687], ["Si", 0.5836, 0.3765, 0.7794], ["O", 0.3812, 0.9213, 0.2982], ["O", 0.5548, 0.1594, 0.2543], ["Si", 0.6477, 0.0713, 0.2193], ["O", 0.4722, 0.9033, 0.8946]]}, "structure_after_r2scan": {"lattice_angstrom": [[11.863, -0.11, 0.15], [-0.11, 12.137, 0.066], [0.15, 0.066, 11.86]], "sites_fractional": [["O", 0.9484, 0.7245, 0.2466], ["Al", 0.9951, 0.0109, 0.9558], ["O", 0.4095, 0.1497, 0.9391], ["O", 0.7409, 0.1101, 0.127], ["Si", 0.7103, 0.3174, 0.9627], ["O", 0.8425, 0.842, 0.4052], ["Si", 0.5723, 0.9392, 0.8115], ["O", 0.486, 0.7812, 0.1438], ["Si", 0.3312, 0.4678, 0.044], ["O", 0.7058, 0.3662, 0.8333], ["O", 0.8222, 0.7237, 0.8994], ["Si", 0.6876, 0.5044, 0.3489], ["O", 0.2013, 0.1264, 0.6372], ["Si", 0.358, 0.9933, 0.4099], ["O", 0.8545, 0.0811, 0.6783], ["O", 0.46, 0.0071, 0.4922], ["Si", 0.7376, 0.6944, 0.0012], ["Si", 0.2035, 0.0293, 0.0911], ["O", 0.2787, 0.9948, 0.8343], ["Si", 0.1643, 0.6665, 0.6333], ["O", 0.5176, 0.2839, 0.4604], ["O", 0.9589, 0.1098, 0.0537], ["O", 0.2437, 0.9494, 0.4713], ["O", 0.593, 0.5139, 0.2467], ["O", 0.147, 0.7988, 0.6038], ["Si", 0.5737, 0.9802, 0.561], ["O", 0.8949, 0.8579, 0.7277], ["O", 0.8175, 0.5731, 0.6029], ["Si", 0.8214, 0.8498, 0.8429], ["O", 0.5961, 0.0691, 0.8346], ["O", 0.6298, 0.6215, 0.7269], ["Si", 0.5513, 0.6037, 0.8367], ["O", 0.3327, 0.3438, 0.9975], ["O", 0.6262, 0.6182, 0.9605], ["O", 0.399, 0.35, 0.2789], ["O", 0.1956, 0.2611, 0.2573], ["O", 0.6014, 0.4172, 0.6497], ["Al", 0.1895, 0.0945, 0.7816], ["Si", 0.125, 0.8904, 0.5105], ["O", 0.6038, 0.2322, 0.9765], ["O", 0.2192, 0.2181, 0.8484], ["Si", 0.2957, 0.2223, 0.9555], ["Si", 0.9356, 0.3197, 0.5141], ["O", 0.2232, 0.4314, 0.3948], ["Al", 0.4661, 0.2289, 0.343], ["Al", 0.7661, 0.1563, 0.6056], ["Si", 0.5303, 0.1736, 0.8821], ["O", 0.0587, 0.847, 0.4032], ["O", 0.9272, 0.4769, 0.2221], ["O", 0.6442, 0.0928, 0.5698], ["O", 0.6907, 0.4077, 0.0558], ["Al", 0.6791, 0.5464, 0.6136], ["O", 0.6196, 0.5102, 0.4718], ["O", 0.6963, 0.8067, 0.0597], ["Si", 0.2043, 0.1402, 0.3113], ["Al", 0.5148, 0.4046, 0.528], ["O", 0.325, 0.9574, 0.0616], ["O", 0.7669, 0.6116, 0.1046], ["O", 0.8757, 0.9331, 0.9309], ["Al", 0.4441, 0.4974, 0.2474], ["Al", 0.3018, 0.6662, 0.8684], ["O", 0.9474, 0.3111, 0.3783], ["Si", 0.9466, 0.5727, 0.5628], ["Si", 0.333, 0.9083, 0.9166], ["O", 0.5342, 0.9279, 0.6819], ["O", 0.3818, 0.5733, 0.3514], ["O", 0.5157, 0.2622, 0.7785], ["O", 0.387, 0.4666, 0.5448], ["O", 0.2814, 0.5565, 0.9644], ["O", 0.5151, 0.4722, 0.8492], ["O", 0.0481, 0.0397, 0.8111], ["O", 0.186, 0.0386, 0.2276], ["Si", 0.101, 0.1284, 0.5525], ["Al", 0.6199, 0.5217, 0.0903], ["O", 0.2734, 0.7922, 0.9297], ["O", 0.9634, 0.6571, 0.4559], ["O", 0.039, 0.6128, 0.652], ["O", 0.1133, 0.9623, 0.0246], ["O", 0.2636, 0.4613, 0.1702], ["Si", 0.9515, 0.7646, 0.3752], ["O", 0.6623, 0.8055, 0.2828], ["Al", 0.8683, 0.6066, 0.2216], ["Al", 0.4206, 0.9072, 0.1626], ["O", 0.2309, 0.1556, 0.0581], ["Si", 0.3048, 0.5257, 0.458], ["O", 0.5734, 0.9649, 0.158], ["Si", 0.8773, 0.3639, 0.2758], ["O", 0.7487, 0.3879, 0.328], ["O", 0.6426, 0.8867, 0.4916], ["O", 0.771, 0.6055, 0.3351], ["O", 0.4468, 0.6786, 0.8433], ["Si", 0.8543, 0.1815, 0.087], ["O", 0.2349, 0.6512, 0.7425], ["O", 0.3371, 0.128, 0.3617], ["Si", 0.2591, 0.3764, 0.2773], ["O", 0.8249, 0.2527, 0.9749], ["O", 0.4594, 0.5031, 0.0953], ["O", 0.1227, 0.1269, 0.418], ["O", 0.8095, 0.284, 0.5582], ["Si", 0.7193, 0.8846, 0.3773], ["O", 0.0185, 0.2295, 0.5717], ["O", 0.7151, 0.0084, 0.3207], ["Al", 0.9543, 0.988, 0.7059], ["O", 0.8765, 0.2657, 0.1872], ["O", 0.6857, 0.8714, 0.8292], ["Si", 0.6107, 0.8299, 0.162], ["O", 0.226, 0.6144, 0.5202], ["O", 0.9747, 0.4439, 0.5406], ["O", 0.0479, 0.9937, 0.5733], ["Si", 0.5821, 0.3786, 0.7802], ["O", 0.3829, 0.9268, 0.2989], ["O", 0.5553, 0.1535, 0.2588], ["Si", 0.649, 0.069, 0.219], ["O", 0.4701, 0.9041, 0.8994]]}, "run_times": ["r²SCAN and HSE06 on the channel's crystal in our DFT code (8 atoms): 8 s on 16 vCPUs (Intel Xeon).", "melt, quench and vibrations of the glass with PET-MAD, 6 runs (114 atoms): 998 to 3,211 s each on 4 vCPUs (AMD EPYC, Intel Xeon).", "r²SCAN relaxation of the glass in our DFT code, 6 runs (114 atoms): 89 to 119 s each on 16 vCPUs (AMD EPYC).", "levels of the glass in our DFT code, once with HSE06 and twice with dielectric-dependent PBE0, 6 runs (114 atoms): 182 to 553 s each on 16 vCPUs (AMD EPYC).", "melt and quench of the insulator on the channel with PET-MAD, 10 runs (294 atoms): 1,124 to 1,945 s each on 16 vCPUs (AMD EPYC).", "r²SCAN relaxation of the stack in our DFT code, 10 runs (390 atoms): 142 to 563 s each on 16 vCPUs (AMD EPYC, Intel Xeon)."]}